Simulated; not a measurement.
{"material": "amorphous SiO₂/largely crystalline HfO₂ with an oxide layer of 50% Dy and 50% Li", "family": "dipole layers between amorphous silica and largely crystalline hafnia", "design": {"dopant": "Li", "codopant": "Dy", "share": 50}, "added_cations_1e14_per_cm2": {"Dy": 3.63, "Li": 3.63}, "method": "Learned potentials made this structure. NEP89 quenched the two films, and PET-MAD relaxed them, and then, with every mass set to 25 u, melted the middle of the stack at 5000 K, held it at 3200 K for 4.5 ps, cooled it to 1400 K in 9 ps and then to 100 K, and relaxed it. r²SCAN in our DFT code at 500 eV (PAW, Γ point, dipole correction) then relaxed it for up to 12 steps, towards 0.12 eV/Å. Atoms tagged 0 stayed where the potentials put them, and those tagged 2 moved as one body. The undoped stacks' and crystalline oxides' values were calculated beforehand in our DFT code, with the same PAW files. A threshold shift is the vacuum step of a blank, which is the same stack with a layer of HfO₂, less this stack's. The learned potential is poor for open 4f shells, so it melted Y in place of Dy, and only the DFT relaxation tells the two apart. There Dy is trivalent, with its 4f electrons held in the core, so their levels are left out of the gap.", "check_against_measurements": "This method missed its check: for six elements, differences between mean shifts were 0.32 V off, where 0.25 was allowed and predicting no change gives 0.44. That supports a large change's direction, and not its size. The other quantities are unchecked. Measured with Dy alone, in other stacks: about −0.25 V from a 1 nm cap, of which an unknown share reached the interface (Van Elshocht et al., Journal of Vacuum Science and Technology B 27, 209, 2009). No measured shift was compared for Li.", "limits": "There is no silicon channel, gate metal or fixed charge, and the layer was put at the interface by hand. The potentials have no explicit long-range electrostatics. PET-MAD's energies favour large dipoles more than r²SCAN's do, so it probably exaggerates differences between layers. The slab's free faces can set its gap. The melt's height is fixed by an assumed volume for each oxide, which the added thickness mostly repeats.", "note": "This is one small glass. Its step scatters from glass to glass by 0.6 to 1.2 V, depending on the layer, so only the mean of many is a prediction. A state's shares are as our DFT code divides it among the atoms, and another division would give other shares.", "caution": "Some of these results are doubtful; see the notes after them.", "zero_of_the_shifts": "The blank only adds HfO₂ to HfO₂, which should shift nothing, yet its vacuum step lies 0.26 ± 0.05 V from that of the stack with no layer, for an unknown cause. So the zero of these shifts is unsure by about that much, and those from the blank were mostly more negative than the measured ones.", "threshold_shift_of_all_cells_V": {"mean": -0.614, "standard_error": 0.071, "cells": 128, "mean_from_the_stack_with_no_layer": -0.349}, "r2SCAN": {"vacuum_step_hafnia_less_silica_eV": -0.549, "slab_gap_eV": 4.38, "highest_filled_state_shares": {"Si": 0.0, "O": 0.94, "Hf": 0.05, "Li": 0.0, "Dy": 0.01}, "lowest_empty_state_shares": {"Si": 0.02, "O": 0.46, "Hf": 0.49, "Li": 0.01, "Dy": 0.03}, "threshold_shift_V": -1.317, "largest_force_left_eV_per_angstrom": 0.115, "dopants": {"Dy": {"effective_coordination_number": 5.12, "oxygen_bond_angstrom": 2.246, "share_of_its_oxygens_on_Si": 0.55, "share_of_its_oxygens_on_Hf": 0.7}, "Li": {"effective_coordination_number": 2.97, "oxygen_bond_angstrom": 1.971, "share_of_its_oxygens_on_Si": 0.77, "share_of_its_oxygens_on_Hf": 0.46}}, "Si_O_Si_bridges": 39, "oxygens_on_one_Si": 18, "O_O_bonds": 0}, "structure_from_the_learned_potentials": {"cell_angstrom": [10.5, 10.5, 28.0], "elements": "Si O O O O Si O Si O O O O O O O O Si O O O O Si Si O Si Si Si Si O O O O O O O O O Si O O O Si Si O O O Si O Si Si Si Si O O Si O O O O O O O Si Si O O Si Si O Si O O O O O O O Hf O O O O O O Hf Hf Hf Hf Hf Hf Hf O O Hf Hf Hf Hf Hf Hf Hf Hf Hf Hf O O O O O Hf O O O Hf O O Hf O O O O O O O O O O O O O Hf O O Hf O O O O O Hf O O O O O O Li Dy O O O Dy Li O Dy O O Li Dy O Li", "tags": "0000011001100101111111111000100010000001101111100111010010010100111111102211121211121211122221211111122122122111212211122212221222112222111221121111111111111111", "positions_angstrom": [[9.438, 1.567, 7.227], [3.667, 6.087, 7.386], [10.252, 8.343, 5.606], [7.912, 2.169, 7.38], [0.241, 3.894, 8.508], [8.464, 7.184, 15.89], [9.22, 0.139, 13.793], [0.986, 3.529, 7.134], [6.335, 0.138, 7.141], [6.955, 5.525, 11.21], [6.01, 0.122, 11.202], [3.45, 8.221, 8.909], [4.907, 9.695, 5.249], [1.812, 2.365, 10.209], [9.073, 8.654, 8.105], [10.086, 6.704, 12.742], [0.536, 6.993, 11.449], [7.155, 8.972, 12.962], [0.62, 5.564, 10.625], [6.735, 0.302, 14.648], [4.355, 9.437, 12.958], [6.418, 6.84, 10.467], [5.965, 1.353, 15.613], [2.006, 7.529, 11.788], [10.07, 4.904, 9.577], [6.342, 1.71, 7.496], [2.511, 9.424, 8.319], [1.383, 8.343, 5.81], [2.15, 2.144, 15.948], [2.467, 2.821, 7.257], [5.47, 8.047, 7.19], [5.261, 2.635, 6.68], [6.817, 2.768, 11.322], [9.355, 0.16, 6.446], [1.267, 4.969, 6.46], [10.402, 2.577, 6.371], [9.43, 6.233, 8.846], [3.481, 10.419, 5.661], [10.253, 1.352, 8.621], [1.821, 10.301, 9.49], [5.433, 6.426, 9.263], [2.72, 5.62, 6.14], [7.91, 9.826, 14.177], [8.939, 4.066, 10.398], [5.938, 1.772, 9.072], [7.664, 7.78, 10.082], [2.829, 2.769, 11.468], [7.583, 8.795, 5.861], [6.082, 9.27, 6.326], [5.77, 1.692, 10.677], [5.74, 9.312, 12.149], [9.131, 7.712, 9.378], [2.229, 6.995, 5.376], [0.153, 0.727, 11.293], [9.071, 9.065, 6.517], [2.196, 9.582, 5.091], [2.289, 1.966, 12.795], [1.453, 8.596, 7.416], [3.56, 4.339, 5.473], [10.247, 8.083, 10.485], [3.37, 10.364, 7.301], [7.951, 6.194, 14.668], [4.518, 7.212, 8.198], [3.714, 2.834, 6.16], [8.42, 8.684, 15.238], [8.296, 4.189, 13.034], [1.003, 3.182, 15.677], [7.747, 4.09, 11.529], [2.969, 4.329, 11.796], [0.823, 1.104, 9.872], [4.272, 2.086, 11.092], [3.457, 1.497, 5.23], [0.24, 9.787, 20.883], [3.744, 2.013, 21.091], [1.803, 8.328, 19.268], [5.953, 2.843, 14.991], [8.576, 0.745, 18.914], [7.243, 0.541, 22.471], [5.203, 6.072, 16.02], [7.239, 9.787, 20.884], [5.906, 5.997, 18.932], [7.653, 4.046, 16.932], [2.126, 3.4, 19.245], [5.491, 6.948, 22.902], [7.641, 5.04, 18.654], [3.742, 0.539, 22.47], [8.657, 2.191, 17.464], [6.68, 10.352, 18.722], [4.185, 4.909, 18.95], [1.991, 8.378, 21.367], [8.992, 3.131, 21.387], [8.99, 4.505, 22.856], [1.993, 1.691, 22.907], [0.21, 7.399, 18.15], [5.492, 8.378, 21.367], [10.498, 10.315, 18.57], [0.461, 1.073, 13.253], [3.437, 9.475, 18.74], [6.365, 4.803, 14.962], [3.018, 5.883, 16.282], [5.606, 7.526, 17.505], [7.241, 5.798, 22.481], [3.741, 5.798, 22.481], [5.388, 8.632, 19.291], [8.991, 6.947, 22.902], [5.49, 9.752, 22.834], [4.8, 0.564, 18.657], [1.989, 4.505, 22.856], [5.493, 3.13, 21.388], [6.701, 9.202, 17.211], [0.503, 9.031, 17.097], [10.464, 3.454, 16.952], [0.241, 5.797, 22.48], [1.427, 10.178, 14.197], [3.74, 4.538, 20.902], [0.242, 0.541, 22.47], [9.0, 3.353, 19.172], [0.035, 2.807, 14.396], [3.714, 4.154, 17.125], [0.24, 4.539, 20.9], [5.491, 4.506, 22.855], [7.242, 4.54, 20.901], [5.422, 3.383, 19.24], [0.242, 2.016, 21.091], [8.994, 9.75, 22.835], [1.99, 6.947, 22.9], [2.028, 0.449, 18.537], [3.742, 7.261, 21.085], [0.24, 7.261, 21.083], [8.992, 8.377, 21.367], [9.386, 8.604, 19.149], [3.004, 7.091, 14.661], [1.993, 3.13, 21.387], [8.992, 1.69, 22.909], [7.241, 7.261, 21.084], [7.244, 2.015, 21.092], [9.467, 5.858, 18.856], [7.576, 6.792, 17.19], [0.393, 4.332, 18.763], [5.494, 1.69, 22.909], [1.993, 9.752, 22.835], [1.42, 5.755, 17.818], [6.825, 1.374, 17.028], [3.737, 9.786, 20.882], [5.488, 7.795, 11.438], [3.39, 2.091, 14.485], [3.609, 6.181, 12.666], [3.965, 8.856, 16.904], [4.416, 0.894, 15.716], [5.336, 5.235, 13.447], [3.307, 9.384, 14.907], [8.136, 7.123, 12.879], [1.544, 4.685, 15.238], [3.439, 2.029, 17.766], [3.702, 6.683, 18.028], [9.999, 0.89, 16.862], [10.418, 9.928, 15.589], [9.952, 5.15, 14.202], [9.983, 6.714, 16.143], [2.62, 9.28, 11.683]]}, "structure_after_r2SCAN": {"cell_angstrom": [10.5, 10.5, 28.0], "elements": "Si O O O O Si O Si O O O O O O O O Si O O O O Si Si O Si Si Si Si O O O O O O O O O Si O O O Si Si O O O Si O Si Si Si Si O O Si O O O O O O O Si Si O O Si Si O Si O O O O O O O Hf O O O O O O Hf Hf Hf Hf Hf Hf Hf O O Hf Hf Hf Hf Hf Hf Hf Hf Hf Hf O O O O O Hf O O O Hf O O Hf O O O O O O O O O O O O O Hf O O Hf O O O O O Hf O O O O O O Li Dy O O O Dy Li O Dy O O Li Dy O Li", "tags": "0000011001100101111111111000100010000001101111100111010010010100111111102211121211121211122221211111122122122111212211122212221222112222111221121111111111111111", "positions_angstrom": [[9.438, 1.567, 7.227], [3.667, 6.087, 7.386], [10.252, 8.343, 5.606], [7.912, 2.169, 7.38], [0.241, 3.894, 8.508], [8.42, 7.231, 15.707], [9.157, 0.22, 13.637], [0.986, 3.529, 7.134], [6.335, 0.138, 7.141], [6.995, 5.479, 11.092], [6.017, 0.106, 11.102], [3.45, 8.221, 8.909], [4.907, 9.695, 5.249], [1.856, 2.346, 10.131], [9.073, 8.654, 8.105], [10.1, 6.668, 12.638], [0.559, 7.045, 11.379], [7.161, 8.969, 12.837], [0.735, 5.65, 10.516], [6.658, 0.317, 14.434], [4.34, 9.457, 12.83], [6.42, 6.807, 10.431], [5.877, 1.349, 15.41], [1.999, 7.643, 11.705], [10.12, 4.929, 9.59], [6.342, 1.71, 7.496], [2.511, 9.424, 8.319], [1.383, 8.343, 5.81], [2.094, 2.111, 15.701], [2.467, 2.821, 7.257], [5.47, 8.047, 7.19], [5.261, 2.635, 6.68], [6.895, 2.723, 11.243], [9.355, 0.16, 6.446], [1.267, 4.969, 6.46], [10.402, 2.577, 6.371], [9.43, 6.233, 8.846], [3.481, 10.419, 5.661], [10.253, 1.352, 8.621], [1.83, 10.292, 9.491], [5.425, 6.395, 9.237], [2.72, 5.62, 6.14], [7.881, 9.872, 14.034], [9.08, 4.096, 10.546], [5.907, 1.786, 9.044], [7.64, 7.778, 10.048], [2.842, 2.763, 11.406], [7.583, 8.795, 5.861], [6.082, 9.27, 6.326], [5.788, 1.687, 10.646], [5.732, 9.304, 12.052], [9.114, 7.71, 9.369], [2.229, 6.995, 5.376], [0.12, 0.743, 11.221], [9.071, 9.065, 6.517], [2.196, 9.582, 5.091], [2.295, 1.932, 12.702], [1.453, 8.596, 7.416], [3.56, 4.339, 5.473], [10.214, 8.126, 10.463], [3.37, 10.364, 7.301], [7.88, 6.306, 14.467], [4.518, 7.212, 8.198], [3.714, 2.834, 6.16], [8.458, 8.752, 15.089], [8.092, 4.184, 13.098], [0.973, 3.179, 15.449], [7.751, 4.075, 11.524], [2.92, 4.325, 11.704], [0.838, 1.108, 9.838], [4.315, 2.118, 11.087], [3.457, 1.497, 5.23], [0.185, 9.725, 20.618], [3.689, 1.951, 20.826], [1.762, 8.277, 19.016], [5.796, 2.828, 14.768], [8.533, 0.704, 18.646], [7.188, 0.479, 22.207], [5.208, 6.023, 15.77], [7.184, 9.724, 20.62], [5.862, 5.916, 18.666], [7.656, 4.037, 16.637], [2.073, 3.345, 18.981], [5.436, 6.885, 22.638], [7.617, 5.011, 18.382], [3.687, 0.477, 22.205], [8.616, 2.153, 17.201], [6.634, 10.3, 18.46], [4.138, 4.848, 18.7], [1.936, 8.316, 21.102], [8.937, 3.069, 21.122], [8.934, 4.443, 22.591], [1.937, 1.629, 22.642], [0.176, 7.363, 17.933], [5.436, 8.315, 21.102], [10.457, 10.28, 18.316], [0.442, 1.081, 13.155], [3.399, 9.433, 18.497], [6.38, 4.756, 14.658], [3.004, 5.842, 16.048], [5.566, 7.471, 17.253], [7.185, 5.735, 22.217], [3.686, 5.736, 22.216], [5.352, 8.574, 19.031], [8.935, 6.884, 22.637], [5.435, 9.69, 22.569], [4.758, 0.507, 18.414], [1.934, 4.443, 22.591], [5.437, 3.067, 21.123], [6.634, 9.173, 16.933], [0.471, 8.986, 16.863], [10.421, 3.443, 16.702], [0.186, 5.735, 22.215], [1.347, 10.098, 13.999], [3.684, 4.475, 20.637], [0.187, 0.479, 22.205], [8.945, 3.31, 18.905], [-0.02, 2.85, 14.177], [3.665, 4.113, 16.868], [0.185, 4.477, 20.636], [5.436, 4.444, 22.591], [7.186, 4.477, 20.636], [5.328, 3.29, 18.971], [0.186, 1.954, 20.827], [8.939, 9.688, 22.57], [1.935, 6.885, 22.636], [1.986, 0.399, 18.289], [3.686, 7.199, 20.82], [0.185, 7.198, 20.819], [8.936, 8.314, 21.102], [9.333, 8.568, 18.889], [3.009, 7.076, 14.44], [1.938, 3.068, 21.122], [8.937, 1.627, 22.644], [7.186, 7.198, 20.819], [7.188, 1.953, 20.828], [9.434, 5.818, 18.624], [7.566, 6.804, 17.012], [0.349, 4.297, 18.513], [5.439, 1.628, 22.644], [1.937, 9.69, 22.57], [1.387, 5.717, 17.59], [6.762, 1.372, 16.8], [3.681, 9.724, 20.617], [5.481, 7.77, 11.378], [3.431, 2.124, 14.335], [3.588, 6.214, 12.467], [3.926, 8.792, 16.678], [4.348, 0.847, 15.542], [5.311, 5.223, 13.188], [3.23, 9.356, 14.729], [8.238, 7.269, 12.776], [1.515, 4.68, 15.021], [3.394, 1.986, 17.544], [3.669, 6.63, 17.781], [9.976, 0.868, 16.606], [10.347, 9.862, 15.371], [9.884, 5.166, 14.142], [9.928, 6.694, 15.932], [2.575, 9.401, 11.62]]}, "notes_on_the_results": {"known_limit": "Where our DFT code holds a lanthanide's 4f shell in the core, it uses pslibrary's PAW files with an added f projector. That projector was set by agreement with VASP, so a repeat in VASP isn't wholly independent. "}, "run_times": ["melt and quench of 2 cells with the learned potential PET-MAD, 64 runs (160 atoms): 2,082 to 7,195 s each on 4 vCPUs (AMD EPYC, Intel Xeon).", "r²SCAN relaxation in our DFT code, 128 runs (160 atoms): 103 to 866 s each on 16 vCPUs (AMD EPYC, Intel Xeon).", "HSE06 single point in our DFT code, 4 runs (160 atoms): 633 to 886 s each on 16 vCPUs (AMD EPYC, Intel Xeon)."]}